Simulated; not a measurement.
{"formula": "Mg3Al2Si3O12", "space_group": "Ia-3d", "property": "the electronic and static permittivities, Born charges and optical vibrations at Γ", "method": {"name": "the dielectric response, starting from the crystal as relaxed in r²SCAN0", "program": "our DFT code", "run_in": "r²SCAN0", "as_run": ["Our DFT code calculated the response to a field and the vibrations at Γ by perturbation theory in r²SCAN0, for the relaxed crystal. The force constants come from a coarser k-mesh than usual, and are corrected by the change that r²SCAN shows between the two."], "by_quantity": ["birefringence: r²SCAN0, of the electrons alone, at long wavelengths; in size", "refractive index: r²SCAN0, of the electrons alone, at long wavelengths"], "in_general": "Perturbation theory gives the electronic permittivity and, except in most magnets, the Born charges. Where it can't take the ground state's functional, another stands in. Harmonic vibrations give the ions' part. Against measurements, r²SCAN's electronic permittivity was typically 5% off (HSE06's 2%), at worst 31% high or 66% low, and the top frequency 3%. Across 120 crystals, r²SCAN's static permittivity was typically 4% off below 20, and 21% above. Our DFT code gives the electrons' response and force constants. A repeat uses VASP. Our own scripts take slopes where runs give only forces or Berry phases, impose symmetry and sum rules, find the modes, and apply Gonze and Lee's formulas."}, "notes": ["Our DFT code calculated the response to a field and the vibrations at Γ by perturbation theory in r²SCAN0, for the relaxed crystal. The force constants come from a coarser k-mesh than usual, and are corrected by the change that r²SCAN shows between the two."], "values": {"electronic_permittivity": 2.78, "static_permittivity": 12.6, "refractive_index": 1.668, "birefringence": 0, "lowest_optical_vibration_at_Γ_in_cm⁻¹": 122, "highest_vibration_at_Γ_without_the_longitudinal_shift_in_cm⁻¹": 1103, "highest_vibration_at_Γ_with_the_longitudinal_shift_in_cm⁻¹": 1103}, "structure": {"cell": {"a": 11.379}, "sites": [["Mg", "24c", 0.125, 0, 0.25], ["Al", "16a", 0, 0, 0], ["Si", "24d", 0.375, 0, 0.25], ["O", "96h", 0.033, 0.5506, 0.3467]], "relaxed_in": "r²SCAN0", "starting_structure": "a measured one from the Crystallography Open Database"}, "notes_on_the_results": {"notes": ["Electronic permittivity ε∞, with the ions held: 2.78. Well below the gap and above the vibrations, the mean gives a refractive index of 1.668.", "Born charges in e, as means over directions: Mg +2.25 (principal values +1.98, +2.39 and +2.39), Al +3.10 (principal values +2.75, +3.28 and +3.28), Si +3.11, O −1.86 (principal values −2.38, −1.62 and −1.58).", "Static permittivity, with the ions free and the cell held: 12.6. Of the 9.84 that the ions add to the mean, 3.49 comes from the vibration at 132 cm⁻¹ (kinetic energy 73% Mg, 13% O and 10% Al), 2.03 from that at 195 cm⁻¹ (79% Mg and 12% O) and 1.21 from that at 344 cm⁻¹ (43% Mg, 39% O and 12% Si). The polar vibrations' mean frequency, weighted by what each adds and taken over inverse squares, is 188 cm⁻¹.", "Optical vibrations at Γ, without the longitudinal shift, run from 122 to 1103 cm⁻¹, and number 237. The lowest one's kinetic energy is 80% Mg and 18% O, and the highest one's 62% O and 37% Si. With the field that a long polar wave brings, the polar vibrations reach 1092 cm⁻¹ at most, so the highest frequency is still the 1103 of one that isn't polar."]}, "run_times": {"this_calculation": ["Our DFT code, r²SCAN0 DFPT Γ-point phonons with their ground state (80 atoms, 2×2×2 k-mesh): 54 min on 32 vCPUs (Intel Xeon).", "Our DFT code, r²SCAN DFPT Γ-point phonons with their ground state, 2 runs (80 atoms): 37 s (2×2×2 k-mesh) and 2.0 min (3×3×3 k-mesh) on 16 vCPUs (AMD EPYC).", "Our DFT code, r²SCAN0 single point (80 atoms, 2×2×2 k-mesh): 27 s on 16 vCPUs (AMD EPYC).", "Our DFT code, r²SCAN0 DFPT permittivity and Born charges with their ground state (80 atoms, 2×2×2 k-mesh): 8.9 min on 32 vCPUs (Intel Xeon).", "Together these used 34 vCPU-hours."]}}